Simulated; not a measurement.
{"formula": "Ti2B3", "space_group": "Cmcm", "property": "surface energy and work function", "of": {"face": "(0 1 0)", "termination": "Ti, with B at 0.77 Å beneath it as cut"}, "method": {"name": "r²SCAN on a slab", "program": "dft", "known_error": "In our r²SCAN tests, work functions were 0.2 eV too low on average and up to 0.7 (37 faces of 16 crystals), and five elements' mean surface energies within 21% of measurement; compounds' are untested."}, "notes": ["The surface stress is rough: in our test on one face of a metal, it went from 0.8 to 1.9 N/m with the mesh and the thickness.", "The cut breaks 40.7 Ti–Ti (2.82 Å) and 20.4 Ti–B (2.51 Å) bonds per nm², for the two new faces together.", "The slab is bare and stoichiometric. A learned potential (PET-OMat) chose its cut and starting positions, from which r²SCAN relaxed it. A reconstruction may have been missed, and no other thickness was tried."], "values": {"surface_energy_J_per_m2": 2.47, "work_function_eV": 3.77, "tensile_surface_stress_averaged_over_directions_N_per_m": 3.7, "outer_atoms_move_out_from_slab_middle_A": {"Ti": -0.07}}, "structure": {"cell": {"a": 3.24, "b": 18.99, "c": 3.031}, "sites": [["Ti", "4c", 0, 0.0689, 0.25], ["Ti", "4c", 0, 0.796, 0.25], ["B", "4c", 0, 0.3845, 0.25], ["B", "4c", 0, 0.4769, 0.25], ["B", "4c", 0, 0.6638, 0.25]], "relaxed_in": "r²SCAN", "starting_structure": "a calculated one, made by putting other elements into a structure from the Materials Project or the Crystallography Open Database and relaxing it with the learned potential PET-OMat", "slab": {"atoms": 20, "thickness_A": 19.0, "surface_cell": {"a": 3.03, "b": 3.24, "gamma": 90.0}}}, "ground_state": {"method": "r²SCAN", "program": "dft", "energy_above_hull_meV_per_atom": 1, "magnetic_order": "none"}, "run_times": {"this_property": ["The learned potential PET-OMat, first guess at the structure, which DFT may not use (10 atoms): 7 s on 4 vCPUs (AMD EPYC).", "The learned potential PET-OMat, screening and relaxations of candidate slabs, 3 runs (at most 112 atoms): from 35 s (1 face) to 3.0 min (14 faces) on 16 vCPUs (AMD EPYC), summing to 4.4 min.", "r²SCAN relaxation in a fixed cell, 3 runs (cell with vacuum): from 20 s (20 atoms, 144 k-points, 5 steps) to 28 s (40 atoms, 48 k-points, 6 steps) on 16 vCPUs (AMD EPYC), summing to 75 s.", "r²SCAN single point, 6 runs: from 13 s (10 atoms, 2,244 k-points) to 35 s (40 atoms, 108 k-points, cell with vacuum) on 16 vCPUs (AMD EPYC), summing to 2.2 min.", "Together these used 2.1 vCPU-hours.", "These runs were for 3 cuts of its faces together."]}}